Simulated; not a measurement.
{"formula": "EuMnO3", "space_group": "Pnma", "property": "relaxed structure and ground state", "method": {"name": "revPBE+D3", "program": "dft", "in_general": "The crystal is relaxed with density functional theory in a plane-wave PAW code, using revPBE+D3, with spin. That is revPBE, a GGA functional, with the D3(BJ) correction for dispersion forces. DFT starts from a learned potential's guess (PET-MAD or PET-OMat) where that lies near the starting structure, and from the starting structure too where the guess goes far. A few collinear magnetic orders are tried wherever a moment survives, and the relaxation keeps the starting symmetry unless such an order lowers it. All this is at 0 K, for perfectly ordered crystals, without zero-point energy, spin–orbit coupling or a Hubbard U.", "caveats": ["The ground state's runs didn't search the filling of the open d or f shell, so a state of lower energy, perhaps with a gap, may have been missed."]}, "notes": ["Eu's 4f electrons are in the valence. Functionals often place such levels poorly, and we haven't tested revPBE+D3 on them."], "caution": "Some of these results are doubtful; see the notes after them.", "structure": {"cell": {"a": 5.427, "b": 7.648, "c": 5.406}, "sites": [["Eu", "4c", 0.0347, 0.25, 0.4939], ["Mn", "4a", 0, 0, 0], ["O", "4c", 0.4905, 0.25, 0.5655], ["O", "8d", 0.2154, 0.5343, 0.7155]], "relaxed_in": "revPBE+D3", "starting_structure": "a measured one from the Crystallography Open Database", "before_relaxation": {"space_group": "Pnma", "cell": {"a": 5.866, "b": 7.448, "c": 5.34}, "sites": [["Eu", "4c", 0.0759, 0.25, 0.4841], ["Mn", "4a", 0, 0, 0], ["O", "4c", 0.47, 0.25, 0.6], ["O", "8d", 0.1746, 0.5487, 0.7065]]}}, "values": {"volume_Å3_per_atom": 11.22, "density_g_per_cm3": 7.54, "formation_energy_eV_per_atom": -2.416, "band_gap_eV": 0.0, "magnetic_order": "ferrimagnetic", "net_spin_moment_μB_per_formula_unit": 3.05, "largest_atomic_spin_moment_μB": 6.27}, "measured": ["Measured at an unlisted temperature: a = 5.866 Å, b = 7.448 Å and c = 5.340 Å (Mori et al., Materials Letters 54, 238, 2002; COD 1531803). The relaxed volume is 3.8% smaller. In the measured cell, the relaxed fractional coordinates put every atom within 0.27 Å of its measured place. One Eu atom's 8 nearest O in the measured crystal lie at a mean of 2.46 Å, and in the relaxed one the same atoms lie at a mean of 2.54 Å. Either the calculation or the measurement may be at fault, since published coordinates are often much less sure than the cell."], "notes_on_the_results": {"notes": ["Relaxed EuMnO₃: space group Pnma, 20 atoms in the primitive cell, 11.22 Å³ per atom, 7.54 g/cm³", "Neighbours: Eu has 10 O at 2.39 to 3.03 Å [2 more O at 3.19 Å]. Mn has 6 O at 1.95 Å [MnO₆ octahedron]. O1 has 2 Mn at 1.95 Å (159° apart) and 4 Eu (2 at 2.39 to 2.50 and 2 at 2.98 to 3.03 Å). O2 has 2 Mn at 1.95 Å (158° apart) and 3 Eu (1 at 2.42, 1 at 2.61 and 1 at 2.67 Å). The shortest Eu–Mn distance is 3.17 Å, Eu–Eu 3.78 Å and Mn–Mn 3.82 Å.", "DFT ends in this structure both from the starting structure and from a learned potential's guess.", "Formation energy: −2.416 eV per atom, from bcc Eu (space group Im-3m, antiferromagnetic in revPBE+D3), antiferromagnetic γ-Mn (space group I4/mmm, not its usual form) and O₂ molecules.", "A moment of about 6 μB marks Eu as trivalent, or nearly so. The real trivalent ion has no moment in its ground state, since its orbital moment, which is left out here, cancels its spin. Functionals also tend to put its one empty majority-spin 4f level too low, which can make a gap far too narrow.", "Magnetism: ferrimagnetic, with a net moment of 3.05 μB per formula unit (μ₀M = 0.634 T). Spins are opposed in all of the Eu–Mn pairs at 3.17 Å and in all at 3.29 Å. The pairs of Mn spins that O bridges at over 140° are Mn–O–Mn at 3.83 Å (158 to 159°). The moments within atomic spheres, whose radii are about 0.4 of each atom's shortest bond and so grow with it, are Eu 6.27, Mn −2.78, O1 −0.08, O2 −0.08 μB.", "This is the lowest state found from 42 collinear starts. On the structure relaxed from parallel spins, rougher runs with fewer k-points give the states these energies in meV per Eu or Mn atom, by the share of pairs that are opposed: this order (none of Mn–Mn at 3.84 Å, none of Eu–Eu at 3.80 Å, none at 3.86 Å and all of Eu–Mn at 3.18 Å), −21; none of Mn–Mn at 3.84 Å, half of Eu–Eu at 3.80 Å, half at 3.86 Å and 3/4 of Eu–Mn at 3.18 Å, −11.1; none of Mn–Mn at 3.84 Å, all of Eu–Eu at 3.80 Å, all at 3.86 Å and half of Eu–Mn at 3.18 Å, −6.2; parallel, 0; all of Mn–Mn at 3.84 Å, none of Eu–Eu at 3.80 Å, none at 3.86 Å and half of Eu–Mn at 3.18 Å, +45. With each relaxed and with the full k-points, this state lies 23 meV per Eu or Mn atom below parallel spins. The list leaves out further states, from −3.5 up.", "Band gap (revPBE+D3): none, so it is a metal. The density of states at the Fermi level, averaged over about 0.1 eV, is 1.38 per eV per atom. Its spin polarisation is 75%, in favour of the majority spin. It isn't a half-metal: the majority spin has a gap of 0.11 eV, but the Fermi level lies 0.08 eV below it."], "on_the_method": {"caveats": ["A moment of about 6 μB marks Eu as trivalent, or nearly so. The real trivalent ion has no moment in its ground state, since its orbital moment, which is left out here, cancels its spin. Functionals also tend to put its one empty majority-spin 4f level too low, which can make a gap far too narrow."]}}, "run_times": {"this_calculation": ["revPBE+D3 single point, 28 runs (20 atoms, spin-polarised): from 15 s to 1.7 min (both of those: 90 k-points, light settings) on 4 vCPUs, summing to 14 min.", "revPBE+D3 single point, 19 runs (spin-polarised): from 7 s (20 atoms, 90 k-points, light settings) to 93 s (40 atoms, 48 k-points, light settings) on 16 vCPUs, summing to 5.8 min.", "revPBE+D3 relaxation, 6 runs (20 atoms, spin-polarised): from 6 s (72 k-points, 2 steps) to 59 s (200 k-points, 6 steps) on 16 vCPUs, summing to 2.7 min.", "revPBE+D3 single point with band energies, 2 runs (20 atoms, 392 k-points, spin-polarised): 26 s (bands at 4 k-points) and 28 s (bands at 172 k-points) on 16 vCPUs.", "s-dftd3, D3 dispersion energies at several volumes (20 atoms): 1 s on 4 vCPUs (AMD EPYC).", "Together these used 3.4 vCPU-hours."]}}